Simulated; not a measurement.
{"formula": "Ag2CdBr5", "space_group": "Cmcm", "property": "band gap", "method": {"name": "HSE06, without phonons or spin–orbit coupling", "program": "dft", "known_error": "In our tests HSE06 closed several narrow gaps, of up to 0.3 eV, and an optical one of 0.75 eV. A zero can also be false where the real crystal has a lower symmetry."}, "notes": ["The calculation keeps the crystal's symmetry, so it could miss a gap that needs orbitals or charges to order, or atoms to pair."], "caution": "The crystal's structure or ground state is in some doubt; see the notes after the results.", "values": {"band_gap_eV": 0.0}, "structure": {"cell": {"a": 5.468, "b": 13.322, "c": 13.037}, "sites": [["Ag", "8f", 0, 0.1517, 0.0595], ["Cd", "4c", 0, 0.7772, 0.25], ["Br", "4c", 0, 0.2236, 0.25], ["Br", "8f", 0, 0.0661, 0.6196], ["Br", "8f", 0, 0.3446, 0.575]], "relaxed_in": "r²SCAN+rVV10", "starting_structure": "a calculated one from the Alexandria database"}, "ground_state": {"method": "r²SCAN+rVV10", "program": "dft", "energy_above_hull_meV_per_atom": 68, "band_gap_eV": 0.0, "magnetic_order": "none"}, "notes_on_the_results": {"notes": ["The remaining notes are on the crystal's structure and ground state.", "By the formula's charges, there are holes on its Ag or its anions, which r²SCAN+rVV10 may spread too far. So the real crystal may have moments or a gap, as most other salts with such holes do in our calculations."]}, "run_times": {"this_property": ["HSE06 single point with band energies (16 atoms, 30 k-points, bands at 7 k-points): 33 s on 32 vCPUs (Intel Xeon).", "HSE06 single point (16 atoms, 30 k-points): 30 s on 32 vCPUs (Intel Xeon).", "Together these used 34 vCPU-minutes."]}}